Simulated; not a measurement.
{"formula": "Ba3SrNb2O9", "space_group": "P-3m1", "property": "electronic permittivity and Born charges", "method": {"name": "HSE06 perturbation theory, with the ions held, on the structure from r²SCAN", "program": "dft", "known_error": "In our tests of HSE06 on 19 crystals without moments, the electronic permittivity was typically 2% from the measured one, and at worst 35% too low."}, "notes": ["The indices and the reflectance, at normal incidence, hold well below the gap and above the vibrations, and the polarisability is by Clausius and Mossotti's relation. A single permittivity is a mean over directions, and the single index and the reflectance follow from the mean electronic permittivity. The principal indices are listed lowest first, and the birefringence is their spread.", "Tensors have x along a and y in the plane of a and b, and a Born tensor is that of the atom at its site's listed position, with a row for each direction of the field. An element's sites are numbered in the structure's order.", "The remaining notes are on the crystal's structure and ground state.", "A real form can lie above another if it is made at high pressure or temperature. DFT can also misrank two forms, as r²SCAN puts rutile above anatase, and hcp Co above bcc.", "In a wide-gap oxide of Ti, V, Nb, Ta, Mo or W, the gap in r²SCAN is typically 0 to 15% below the measured edge of absorption, by our tests."], "caution": "Some of these results are doubtful; see the notes after them.", "values": {"electronic_permittivity": 4.01, "refractive_index": 2.0, "principal_refractive_indices": [1.949, 2.028, 2.028], "birefringence": 0.079, "reflectance_below_the_gap": 0.111, "electronic_polarisability_Å3_per_formula_unit": 28.1, "electronic_permittivity_tensor": [[4.11, 0, 0], [0, 4.11, 0], [0, 0, 3.8]], "born_charges_e": [{"site": "Ba1", "mean": 2.67, "tensor": [[3.03, 0, 0], [0, 3.03, 0], [0, 0, 1.97]]}, {"site": "Ba2", "mean": 2.71, "tensor": [[2.72, 0, 0], [0, 2.72, 0], [0, 0, 2.7]]}, {"site": "Sr", "mean": 3.13, "tensor": [[2.83, 0, 0], [0, 2.83, 0], [0, 0, 3.74]]}, {"site": "Nb", "mean": 6.3, "tensor": [[6.78, 0, 0], [0, 6.78, 0], [0, 0, 5.33]]}, {"site": "O1", "mean": -2.81, "tensor": [[-1.82, 0, 0], [0, -4.04, -1.35], [0, -1.16, -2.55]]}, {"site": "O2", "mean": -2.57, "tensor": [[-3.08, 0.7, -0.96], [0.7, -2.27, 0.55], [-0.92, 0.53, -2.35]]}]}, "structure": {"cell": {"a": 5.958, "c": 7.643}, "sites": [["Ba", "1a", 0, 0, 0], ["Ba", "2d", "1/3", "2/3", 0.2972], ["Sr", "1b", 0, 0, 0.5], ["Nb", "2d", "1/3", "2/3", 0.8322], ["O", "3e", 0.5, 0, 0], ["O", "6i", 0.1771, 0.8229, 0.7023]], "relaxed_in": "r²SCAN", "starting_structure": "a calculated one from the Materials Project"}, "ground_state": {"method": "r²SCAN", "program": "dft", "energy_above_hull_meV_per_atom": 8, "magnetic_order": "none"}, "notes_on_the_results": {"notes": ["The structure's stability wasn't tested in HSE06. In r²SCAN a vibration at Γ is imaginary, at 88i cm⁻¹.", "The remaining notes are on the crystal's structure and ground state.", "The crystal lies 8 meV per atom above another structure of this formula, a measured one (COD 2020161) in space group P6_3/m."]}, "run_times": {"this_property": ["HSE06 single point (15 atoms, 18 k-points): 10 s on 16 vCPUs (AMD EPYC).", "HSE06 DFPT permittivity and Born charges with their ground state (15 atoms, 18 k-points, 32-point k-mesh for the field's response in a reduced basis, 2×2×2 k-mesh for the exact exchange in that response): 18 min on 16 vCPUs (AMD EPYC).", "Together these used 4.9 vCPU-hours."]}}